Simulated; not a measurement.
{"formula": "Sr2SnSe4", "space_group": "P2_1/c", "property": "spin–orbit splittings at the band edges", "method": {"name": "r²SCAN with spin–orbit coupling", "program": "dft", "known_error": "In our tests on 11 semiconductors with no atom heavier than tellurium, r²SCAN's split-off energies were typically 5% under the measured ones (in Carrier and Wei, arXiv:cond-mat/0403409), while its gaps are usually too narrow, and its spin splittings have had only one test against measurement (Sakano et al., arXiv:1205.3005)."}, "notes": ["The bands, and so the gap, were made self-consistent with spin–orbit coupling, with no atom moved.", "The crystal has an inversion, which with time reversal keeps every level twofold, so no band's spins are split.", "The remaining notes are on the crystal's structure and ground state.", "The gap in r²SCAN+rVV10 is typically 20 to 30% too narrow, by our tests."], "structure": {"cell": {"a": 8.065, "b": 9.299, "c": 11.871, "beta": 112.27}, "sites": [["Sr", "4e", 0.045, 0.1614, 0.3484], ["Sr", "4e", 0.4204, 0.1342, 0.1696], ["Sn", "4e", 0.2915, 0.6821, 0.9849], ["Se", "4e", 0.0397, 0.6432, 0.4412], ["Se", "4e", 0.2497, 0.6103, 0.7709], ["Se", "4e", 0.2568, 0.0212, 0.6156], ["Se", "4e", 0.4161, 0.1824, 0.9042]], "relaxed_in": "r²SCAN+rVV10", "starting_structure": "a guess, made by putting other elements into another crystal's structure, and relaxing or resizing it with learned potentials"}, "values": {"r²SCAN_gap_without_the_coupling_eV": 1.53, "r²SCAN_gap_with_the_coupling_eV": 1.51, "valence_top_at": "Γ", "conduction_bottom_at": "Γ", "valence_spin_splitting_meV": 0, "valence_spin_splitting_coefficient_α_eV_Å": 0, "conduction_spin_splitting_meV": 0, "conduction_spin_splitting_coefficient_α_eV_Å": 0}, "ground_state": {"method": "r²SCAN+rVV10", "program": "dft", "energy_above_hull_meV_per_atom": 37, "magnetic_order": "none"}, "notes_on_the_results": {"notes": ["Without the coupling, neither edge is a threefold level that lies clear of the other bands, so no split-off energy is given.", "The remaining notes are on the crystal's structure and ground state.", "Another structure of this formula, one built by analogy with a form of Sr₂GeSe₄, in space group Ama2, lies 24 meV per atom below the crystal."]}, "run_times": {"this_property": ["r²SCAN single point (28 atoms, 12 k-points): 40 s on 4 vCPUs (Intel Xeon).", "r²SCAN single point (28 atoms, 48 k-points): 34 s on 16 vCPUs (Intel Xeon).", "r²SCAN single point with band energies, 2 runs (28 atoms, 12 k-points): 9 s (bands at 5 k-points) and 58 s (bands at 62 k-points) on 16 vCPUs.", "r²SCAN+SOC single point with band energies (28 atoms, 12 k-points, with a search for the band edges over many further k-points): 59 s on 16 vCPUs (Intel Xeon).", "Together these used 45 vCPU-minutes."]}}